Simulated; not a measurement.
{"formula": "Ba5Ga2Bi", "space_group": "I4/mcm", "property": "magnetic ground state among collinear orders", "method": {"name": "r²SCAN", "program": "dft", "known_error": "On metals with no moment on V to Ni or in an f shell in our tests, it told rightly whether a magnet has a net moment or is an antiferromagnet in 4 of 7, gave moments to 7 of 18 that have no magnetic order, and made weak magnets' moments several times too large. Its competing phases and elements may have used any of our builds. Put on one zero, their energies agreed within 0.13 meV per atom in nine of ten, but about one magnetic run in fifty ended in another state."}, "notes": ["The moments are spins alone, and a site's is that within a sphere whose radius is about 0.4 of its atom's shortest bond.", "A label such as Ba1 counts that element's sites, in the structure's order.", "The values with spin–orbit coupling rest on a further run, with no atom moved and the spins started along c. All the others leave it out.", "The polarisation is averaged over about 0.1 eV."], "caution": "Some of these results are doubtful; see the notes after them.", "structure": {"cell": {"a": 9, "c": 16.402}, "sites": [["Ba", "4c", 0, 0, 0], ["Ba", "16l", 0.1771, 0.6771, 0.1419], ["Ga", "8h", 0.3983, 0.8983, 0], ["Bi", "4a", 0, 0, 0.25]], "relaxed_in": "r²SCAN", "starting_structure": "a calculated one from the Alexandria database"}, "values": {"magnetic_order": "ferromagnetic", "kind_of_order_is_decided_in_this_method": false, "net_moment_μB_per_formula_unit": 2.26, "magnetisation_T": 0.079, "site_moments_μB": {"Ba1": 0.07, "Ba2": 0.11, "Ga": 0.07}, "spin_polarisation_at_fermi_level_percent": 26, "with_spin_orbit": {"net_spin_moment_μB_per_formula_unit": 2.42}, "without_it_on_the_same_k_points": {"net_spin_moment_μB_per_formula_unit": 2.43}, "list_of_orders": [{"order": "parallel spins", "energy_meV_per_magnetic_atom": 0}, {"order": "parallel spins with another filling of the orbitals", "energy_meV_per_magnetic_atom": 5.7}, {"order": "no moments", "energy_meV_per_magnetic_atom": 27}]}, "ground_state": {"method": "r²SCAN", "program": "dft", "energy_above_hull_meV_per_atom": 0}, "notes_on_the_results": {"notes": ["By their coarse meshes of k-points, the list's energies can be several meV off.", "The magnetic order is undecided, since the lowest states are too close to rank with confidence. One of them has a net moment of 1.5 μB per formula unit, and the values are for another. DFT often gives a metal weak moments that the real one lacks, so this one's may not be real.", "This is the lowest state found from seven collinear starts. The list's distances and energies, per Ba or Ga atom, are from rougher runs with fewer k-points, on the structure relaxed from parallel spins. With the two compared states relaxed and with the full k-points, the best other state lies 20 meV per Ba or Ga atom higher. Most of the moment lies outside the spheres of the atoms that count as magnetic, so these energies aren't couplings between those atoms' spins."]}}